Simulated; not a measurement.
{"formula": "La3RuCu", "space_group": "P-1", "property": "relaxed structure and formation energy", "method": {"name": "r²SCAN", "program": "dft", "known_error": "On alloys and other crystals with few anions or none in our tests, it missed measured formation enthalpies by 0.05 eV per atom and volumes by 1.5% on average. Its competing phases and elements may have used any of our builds. Put on one zero, their energies agreed within 0.13 meV per atom in nine of ten, but about one magnetic run in fifty ended in another state."}, "notes": ["The hull is built from a list of measured and predicted phases of these elements, in the same method. Most of those were relaxed by a learned potential and then loosely by DFT, which in a few left the potential's cell as it was.", "In our tests the cohesive energies of 22 transition metals missed by 0.4 eV per atom on average, and a compound carries its elements' errors in proportion.", "The states at the Fermi level are averaged over about 0.1 eV.", "A label such as La1 counts that element's sites, in the structure's order.", "The formation energy is relative to double hcp La, hcp Ru and fcc Cu.", "Our list of phases has no other structure of this formula, so none was compared."], "structure": {"cell": {"a": 5.976, "b": 6.936, "c": 7.492, "alpha": 72.42, "beta": 83.98, "gamma": 68.41}, "sites": [["La", "2i", 0.0489, 0.4274, 0.2912], ["La", "2i", 0.2553, 0.791, 0.922], ["La", "2i", 0.3983, 0.841, 0.374], ["Ru", "2i", 0.098, 0.1329, 0.6035], ["Cu", "2i", 0.2921, 0.175, 0.9764]], "relaxed_in": "r²SCAN", "before_relaxation": {"source": "a calculated one from the Alexandria database", "space_group": "P-1", "cell": {"a": 6, "b": 6.717, "c": 7.628, "alpha": 73.22, "beta": 82.48, "gamma": 69.31}, "sites": [["La", "2i", 0.0507, 0.4259, 0.2934], ["La", "2i", 0.2566, 0.7843, 0.9227], ["La", "2i", 0.4032, 0.8377, 0.3733], ["Ru", "2i", 0.0995, 0.1153, 0.6185], ["Cu", "2i", 0.2911, 0.1874, 0.9795]]}}, "values": {"formation_energy_eV_per_atom": -0.199, "energy_above_hull_meV_per_atom": 64, "cohesive_energy_eV_per_atom": 4.6, "band_gap_eV": 0.0, "states_at_fermi_level_per_eV_per_atom": 0.69, "unenhanced_sommerfeld_coefficient_mJ_per_K2_per_mol_of_atoms": 1.64, "density_g_per_cm3": 7.01, "volume_Å3_per_atom": 27.53, "magnetic_order": "none", "dimensions_of_bonding": 3, "is_polar": false, "nearest_neighbours_Å": {"La–Ru": 2.56, "Cu–Cu": 2.72}, "neighbours": {"La1": "2 Ru at 2.56 and 3.17 Å, 2 Cu at 3.03 and 3.26 Å and 7 La at 3.50 to 4.04 Å", "La2": "1 Ru at 2.76 Å, 3 Cu (1 at 2.90, 1 at 2.99 and 1 at 3.22 Å) and 7 La at 3.50 to 4.04 Å [1 more Ru at 4.01 Å]", "La3": "3 Ru (1 at 2.89, 1 at 3.01 and 1 at 3.11 Å), 2 Cu at 3.05 and 3.13 Å and 8 La at 3.71 to 4.04 Å", "Ru": "6 La at 2.56 to 3.17 Å, 1 Cu at 3.26 Å and 1 Ru at 3.30 Å", "Cu": "1 Cu at 2.72 Å, 7 La at 2.90 to 3.26 Å and 1 Ru at 3.26 Å"}, "lowest_mixture_of_other_formulas": [{"formula": "La2Ru", "space_group": "Pnma", "share_of_atoms": 0.45, "formation_energy_eV_per_atom": -0.319, "structure_is_from": "OQMD"}, {"formula": "LaCu2", "space_group": "P6/mmm", "share_of_atoms": 0.3, "formation_energy_eV_per_atom": -0.195, "structure_is_from": "the Materials Project"}, {"formula": "La4Ru", "space_group": "I4_1/amd", "share_of_atoms": 0.25, "formation_energy_eV_per_atom": -0.244, "structure_is_from": "Alexandria"}], "energy_above_that_mixture_meV_per_atom": 64}, "notes_on_the_results": {"notes": ["DFT reaches this structure both by itself and after a learned potential has taken the relaxation's first steps. No distortion of lower symmetry was looked for, except any that an order of spins or orbitals brings, so the crystal may be unstable against one.", "No lower state came from starting with parallel or opposed spins."]}, "run_times": {"relaxation_and_ground_state": ["The learned potential PET-MAD, first guess at the structure, which DFT may not use (10 atoms): 18 s on 4 vCPUs (Intel Xeon).", "r²SCAN single point, 2 runs (10 atoms, 40 k-points, spin-polarised): 57 to 61 s each on 4 vCPUs (Intel Xeon).", "r²SCAN single point, 10 runs (10 atoms): from 14 s (120 k-points, light settings) to 51 s (120 k-points, spin-polarised, light settings) on 16 vCPUs (Intel Xeon), summing to 5.2 min.", "r²SCAN relaxation, 3 runs (10 atoms): from 24 s (60 k-points, 6 steps) to 2.0 min (140 k-points, 12 steps) on 16 vCPUs (Intel Xeon), summing to 3.5 min.", "r²SCAN single point with band energies (10 atoms, 210 k-points, bands at 445 k-points): 49 s on 16 vCPUs (Intel Xeon).", "Together these used 2.7 vCPU-hours."]}}